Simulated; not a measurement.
{"material": "amorphous SiO₂/largely crystalline HfO₂ with an oxide layer of 50% Ba and 50% P", "family": "dipole layers between amorphous silica and largely crystalline hafnia", "design": {"dopant": "P", "codopant": "Ba", "share": 50}, "added_cations_1e14_per_cm2": {"Ba": 3.63, "P": 3.63}, "method": "Learned potentials made this structure. NEP89 quenched the two films, and PET-MAD relaxed them, and then, with every mass set to 25 u, melted the middle of the stack at 5000 K, held it at 3200 K for 4.5 ps, cooled it to 1400 K in 9 ps and then to 100 K, and relaxed it. r²SCAN at 500 eV (PAW, Γ point, dipole correction) then relaxed it for up to 12 steps, towards 0.12 eV/Å. Atoms tagged 0 stayed where the potentials put them, and those tagged 2 moved as one body. The undoped stacks' and crystalline oxides' values were calculated beforehand in the DFT code, with the same PAW files. A threshold shift is the vacuum step of a blank, which is the same stack with a layer of HfO₂, less this stack's. In trials with P alone, no chain of bonds joined the silica to the hafnia in 3 of 16 cells. The shift of such a cell is that of two separate faces with the oxide between them, and not of a bonded gate stack.", "check_against_measurements": "This method missed its check: for six elements, differences between mean shifts were 0.32 V off, where 0.25 was allowed and predicting no change gives 0.44. That supports a large change's direction, and not its size. The other quantities are unchecked. No measured shift was compared for Ba. No measured shift was compared for P.", "limits": "There is no silicon channel, gate metal or fixed charge, and the layer was put at the interface by hand. The potentials have no explicit long-range electrostatics. PET-MAD's energies favour large dipoles more than r²SCAN's do, so it probably exaggerates differences between layers. The slab's free faces can set its gap. The melt's height is fixed by an assumed volume for each oxide, which the added thickness mostly repeats.", "note": "This is one small glass. Its step scatters from glass to glass by 0.6 to 1.2 V, depending on the layer, so only the mean of many is a prediction. A state's shares are as the DFT code divides it among the atoms, and another division would give other shares.", "zero_of_the_shifts": "The blank only adds HfO₂ to HfO₂, which should shift nothing, yet its vacuum step lies 0.26 ± 0.05 V from that of the stack with no layer, for an unknown cause. So the zero of these shifts is unsure by about that much, and those from the blank were mostly more negative than the measured ones.", "threshold_shift_of_all_cells_V": {"mean": -0.84, "standard_error": 0.082, "cells": 128, "mean_from_the_stack_with_no_layer": -0.575}, "r2SCAN": {"vacuum_step_hafnia_less_silica_eV": -0.929, "slab_gap_eV": 3.912, "highest_filled_state_shares": {"O": 0.93, "Si": 0.01, "Hf": 0.03, "P": 0.0, "Ba": 0.03}, "lowest_empty_state_shares": {"O": 0.43, "Si": 0.01, "Hf": 0.47, "P": 0.0, "Ba": 0.08}, "threshold_shift_V": -0.621, "largest_force_left_eV_per_angstrom": 0.069, "dopants": {"Ba": {"effective_coordination_number": 5.63, "oxygen_bond_angstrom": 2.716, "share_of_its_oxygens_on_Si": 0.43, "share_of_its_oxygens_on_Hf": 0.57}, "P": {"effective_coordination_number": 3.94, "oxygen_bond_angstrom": 1.536, "share_of_its_oxygens_on_Si": 0.31, "share_of_its_oxygens_on_Hf": 0.44}}, "Si_O_Si_bridges": 43, "oxygens_on_one_Si": 11, "O_O_bonds": 0}, "structure_from_the_learned_potentials": {"cell_angstrom": [10.5, 10.5, 30.0], "elements": "O O Si O O O O O O O Si O O O Si Si O O Si Si O O Si Si O O Si O Si Si O Si Si Si Si Si O Si Si O Si O Si O O O O O Si O O O O O O Si O O O O O O O Si O O Si O O O O O Hf O O Hf O O O O O Hf Hf Hf O Hf O O O O Hf O O O Hf O O Hf Hf O O O O O O O Hf O O O Hf Hf Hf O O O O O O O O Hf O O O Hf Hf Hf O Hf O Hf O O Hf O O O O Hf Hf Hf O O O O P O P O O O P O O O P O O Ba O O O Ba Ba Ba", "tags": "0101110100101101000010010111110001110000000001010000111101111101111110002112122122111122222122111122112112122111211221212211211212222112112212211111111111111111111111", "positions_angstrom": [[8.918, 8.432, 8.301], [2.99, 9.735, 12.171], [9.775, 1.052, 7.067], [4.847, 6.555, 9.876], [9.28, 8.544, 11.05], [7.933, 10.337, 9.955], [4.837, 8.443, 7.899], [10.056, 6.911, 12.81], [6.283, 1.078, 8.515], [0.777, 1.049, 6.48], [6.029, 6.94, 10.952], [5.702, 6.305, 5.471], [0.917, 10.339, 10.53], [4.349, 4.44, 13.426], [7.134, 6.383, 6.343], [1.5, 9.299, 11.624], [3.78, 4.45, 5.216], [2.109, 9.531, 5.355], [1.842, 8.138, 6.196], [5.511, 2.351, 7.869], [6.925, 8.067, 10.129], [2.535, 3.349, 7.169], [4.111, 5.93, 5.866], [8.564, 5.005, 10.203], [6.579, 3.515, 7.646], [0.427, 9.407, 12.887], [0.637, 1.244, 9.784], [6.788, 5.12, 14.54], [9.558, 8.491, 12.644], [8.299, 8.782, 9.772], [4.159, 5.885, 7.49], [8.142, 3.76, 7.368], [2.794, 3.078, 8.738], [10.382, 3.975, 17.442], [1.567, 3.653, 11.28], [0.389, 6.433, 11.462], [8.94, 2.442, 6.768], [2.239, 0.499, 6.053], [9.228, 8.556, 6.71], [8.087, 7.658, 5.941], [5.133, 6.892, 8.333], [8.111, 5.044, 6.343], [3.501, 2.99, 5.905], [4.367, 2.756, 8.938], [4.866, 2.257, 6.395], [8.454, 1.882, 12.885], [2.849, 6.98, 5.548], [7.185, 5.706, 10.484], [3.508, 9.333, 8.228], [3.264, 0.193, 7.334], [6.653, 6.576, 7.885], [2.259, 8.384, 7.765], [9.878, 5.987, 10.268], [1.094, 5.052, 11.932], [9.026, 4.308, 16.66], [4.344, 9.568, 11.202], [0.204, 7.961, 6.253], [0.483, 2.475, 10.896], [5.424, 0.289, 10.998], [5.913, 6.214, 12.456], [5.118, 8.284, 11.739], [5.544, 1.358, 17.556], [8.663, 4.085, 8.879], [6.655, 0.773, 10.058], [3.525, 9.553, 9.798], [7.259, 2.171, 10.646], [5.952, 4.812, 13.252], [1.978, 1.706, 9.037], [8.77, 3.941, 11.48], [9.102, 10.183, 6.458], [2.8, 1.732, 5.122], [9.939, 0.973, 8.687], [10.323, 7.972, 24.451], [5.074, 0.005, 21.271], [1.797, 2.83, 20.36], [6.822, 2.724, 24.453], [9.869, 9.071, 16.561], [1.576, 4.017, 24.825], [3.323, 1.249, 23.064], [6.742, 10.017, 19.234], [10.321, 9.224, 22.867], [3.323, 2.723, 24.451], [5.296, 1.191, 19.594], [1.53, 1.444, 18.959], [0.281, 2.414, 17.553], [10.491, 9.024, 20.808], [8.573, 1.578, 24.878], [3.323, 6.5, 23.066], [6.824, 6.499, 23.065], [8.571, 9.267, 24.825], [8.573, 5.387, 23.353], [2.729, 3.34, 14.977], [10.324, 6.501, 23.062], [1.572, 1.576, 24.876], [3.032, 4.228, 17.025], [1.417, 5.252, 21.162], [1.51, 10.329, 16.96], [10.377, 3.713, 20.787], [3.323, 7.973, 24.453], [5.072, 1.577, 24.877], [2.885, 2.421, 17.749], [1.872, 7.957, 20.512], [10.322, 1.25, 23.065], [3.305, 0.244, 19.24], [4.322, 1.885, 13.711], [5.073, 6.827, 24.877], [6.867, 4.774, 16.652], [6.822, 9.222, 22.869], [10.322, 3.974, 22.871], [8.5, 8.822, 13.76], [6.545, 8.745, 20.73], [8.398, 0.797, 19.394], [6.824, 7.972, 24.452], [4.739, 8.102, 20.339], [5.008, 5.294, 21.241], [5.068, 4.018, 24.826], [8.569, 4.019, 24.827], [2.859, 5.213, 18.878], [6.823, 1.25, 23.066], [6.8, 4.535, 18.626], [8.575, 6.826, 24.878], [5.073, 0.136, 23.352], [8.673, 10.027, 21.056], [4.509, 2.848, 20.147], [3.322, 3.973, 22.867], [3.336, 4.266, 20.658], [6.878, 5.126, 20.425], [1.571, 0.137, 23.35], [1.483, 10.444, 21.207], [5.072, 5.387, 23.353], [5.072, 9.267, 24.826], [8.571, 0.138, 23.352], [6.822, 3.972, 22.869], [6.509, 0.152, 15.601], [3.31, 9.365, 20.741], [1.571, 9.268, 24.823], [4.796, 4.842, 16.564], [7.257, 7.018, 20.274], [3.323, 9.222, 22.868], [10.323, 2.723, 24.453], [1.143, 6.457, 19.379], [1.572, 5.387, 23.353], [1.571, 6.827, 24.878], [7.105, 2.027, 20.026], [0.073, 9.988, 18.864], [9.988, 7.358, 19.932], [7.804, 2.819, 11.946], [1.21, 7.903, 17.776], [6.753, 1.303, 16.582], [8.698, 4.799, 21.229], [9.99, 1.91, 20.02], [6.885, 2.654, 15.905], [0.54, 9.27, 17.492], [8.087, 1.025, 17.353], [2.321, 4.098, 9.902], [2.53, 3.027, 12.442], [3.516, 3.136, 13.671], [6.525, 3.505, 12.476], [7.422, 6.656, 16.493], [9.759, 6.595, 15.58], [10.404, 4.681, 18.972], [1.081, 4.895, 16.74], [1.4, 7.701, 11.159], [9.383, 0.666, 14.952], [6.319, 7.924, 14.739], [3.638, 0.726, 15.863]]}, "structure_after_r2SCAN": {"cell_angstrom": [10.5, 10.5, 30.0], "elements": "O O Si O O O O O O O Si O O O Si Si O O Si Si O O Si Si O O Si O Si Si O Si Si Si Si Si O Si Si O Si O Si O O O O O Si O O O O O O Si O O O O O O O Si O O Si O O O O O Hf O O Hf O O O O O Hf Hf Hf O Hf O O O O Hf O O O Hf O O Hf Hf O O O O O O O Hf O O O Hf Hf Hf O O O O O O O O Hf O O O Hf Hf Hf O Hf O Hf O O Hf O O O O Hf Hf Hf O O O O P O P O O O P O O O P O O Ba O O O Ba Ba Ba", "tags": "0101110100101101000010010111110001110000000001010000111101111101111110002112122122111122222122111122112112122111211221212211211212222112112212211111111111111111111111", "positions_angstrom": [[8.918, 8.432, 8.301], [2.961, 9.719, 12.176], [9.775, 1.052, 7.067], [4.818, 6.561, 9.866], [9.281, 8.541, 11.036], [7.922, 10.324, 9.942], [4.837, 8.443, 7.899], [10.015, 6.915, 12.807], [6.283, 1.078, 8.515], [0.777, 1.049, 6.48], [5.988, 6.936, 10.955], [5.702, 6.305, 5.471], [0.906, 10.366, 10.556], [4.188, 4.365, 13.39], [7.134, 6.383, 6.343], [1.459, 9.3, 11.639], [3.78, 4.45, 5.216], [2.109, 9.531, 5.355], [1.842, 8.138, 6.196], [5.511, 2.351, 7.869], [6.906, 8.061, 10.138], [2.535, 3.349, 7.169], [4.111, 5.93, 5.866], [8.529, 5.006, 10.209], [6.579, 3.515, 7.646], [0.385, 9.398, 12.899], [0.623, 1.257, 9.783], [6.629, 4.963, 14.493], [9.502, 8.495, 12.646], [8.282, 8.769, 9.773], [4.159, 5.885, 7.49], [8.142, 3.76, 7.368], [2.794, 3.078, 8.738], [10.03, 3.695, 17.321], [1.506, 3.664, 11.229], [0.356, 6.444, 11.465], [8.94, 2.442, 6.768], [2.239, 0.499, 6.053], [9.228, 8.556, 6.71], [8.087, 7.658, 5.941], [5.133, 6.892, 8.333], [8.111, 5.044, 6.343], [3.501, 2.99, 5.905], [4.367, 2.756, 8.938], [4.866, 2.257, 6.395], [8.301, 1.947, 12.941], [2.849, 6.98, 5.548], [7.15, 5.71, 10.485], [3.508, 9.333, 8.228], [3.264, 0.193, 7.334], [6.653, 6.576, 7.885], [2.259, 8.384, 7.765], [9.844, 5.98, 10.276], [1.068, 5.058, 11.918], [8.701, 4.06, 16.51], [4.322, 9.576, 11.208], [0.204, 7.961, 6.253], [0.395, 2.522, 10.827], [5.416, 0.29, 11.005], [5.792, 6.166, 12.429], [5.094, 8.285, 11.74], [5.129, 1.109, 17.471], [8.663, 4.085, 8.879], [6.647, 0.759, 10.057], [3.518, 9.566, 9.795], [7.28, 2.154, 10.612], [5.786, 4.746, 13.193], [1.982, 1.706, 9.054], [8.687, 3.964, 11.512], [9.102, 10.183, 6.458], [2.8, 1.732, 5.122], [9.939, 0.973, 8.687], [9.904, 7.545, 24.37], [4.659, -0.35, 21.184], [1.401, 2.487, 20.235], [6.404, 2.297, 24.372], [9.494, 8.904, 16.411], [1.157, 3.59, 24.744], [2.904, 0.822, 22.983], [6.322, 9.683, 19.12], [9.902, 8.796, 22.786], [2.904, 2.296, 24.37], [4.871, 0.856, 19.509], [1.147, 1.138, 18.805], [-0.107, 2.116, 17.352], [10.076, 8.648, 20.721], [8.154, 1.151, 24.797], [2.904, 6.073, 22.985], [6.405, 6.072, 22.984], [8.152, 8.84, 24.744], [8.154, 4.96, 23.272], [2.51, 3.223, 14.883], [9.905, 6.074, 22.981], [1.153, 1.149, 24.795], [2.722, 3.98, 16.966], [0.998, 4.894, 21.068], [1.18, 10.012, 16.945], [9.98, 3.361, 20.691], [2.904, 7.546, 24.372], [4.653, 1.15, 24.796], [2.497, 2.136, 17.594], [1.476, 7.619, 20.332], [9.903, 0.823, 22.984], [2.896, -0.058, 19.175], [4.187, 1.809, 13.684], [4.654, 6.4, 24.796], [6.555, 4.594, 16.603], [6.403, 8.795, 22.788], [9.903, 3.547, 22.79], [8.377, 8.811, 13.692], [6.122, 8.403, 20.625], [7.974, 0.46, 19.338], [6.405, 7.545, 24.371], [4.323, 7.764, 20.225], [4.604, 4.921, 21.168], [4.65, 3.59, 24.745], [8.15, 3.592, 24.746], [2.49, 4.905, 18.819], [6.404, 0.823, 22.985], [6.512, 4.229, 18.558], [8.156, 6.399, 24.797], [4.654, -0.291, 23.272], [8.26, 9.667, 20.973], [4.099, 2.54, 19.986], [2.904, 3.546, 22.787], [2.93, 3.926, 20.583], [6.484, 4.782, 20.364], [1.152, -0.29, 23.269], [1.065, 10.046, 21.154], [4.654, 4.96, 23.272], [4.653, 8.84, 24.745], [8.152, -0.289, 23.272], [6.403, 3.545, 22.789], [6.112, -0.033, 15.513], [2.894, 9.02, 20.652], [1.152, 8.84, 24.743], [4.483, 4.632, 16.529], [6.857, 6.678, 20.228], [2.904, 8.794, 22.787], [9.904, 2.296, 24.372], [0.73, 6.107, 19.246], [1.153, 4.96, 23.272], [1.152, 6.4, 24.797], [6.683, 1.669, 19.992], [-0.348, 9.638, 18.777], [9.586, 6.972, 19.871], [7.7, 2.841, 11.932], [0.707, 7.562, 17.625], [6.356, 1.092, 16.523], [8.294, 4.422, 21.148], [9.598, 1.583, 19.853], [6.525, 2.445, 15.873], [0.132, 8.982, 17.392], [7.668, 0.775, 17.309], [2.29, 4.116, 9.869], [2.428, 2.943, 12.362], [3.371, 3.049, 13.622], [6.354, 3.493, 12.326], [7.119, 6.464, 16.508], [9.453, 6.368, 15.501], [10.009, 4.322, 18.87], [0.755, 4.644, 16.694], [1.377, 7.705, 11.163], [9.125, 0.721, 15.044], [6.16, 7.89, 14.724], [3.282, 0.489, 15.702]]}, "run_times": ["melt and quench of 2 cells with the learned potential PET-MAD, 64 runs (166 atoms): 2,567 to 7,205 s each on 4 vCPUs (AMD EPYC, Intel Xeon).", "r²SCAN relaxation, 128 runs (166 atoms): 124 to 1,775 s each on 16 vCPUs (AMD EPYC, Intel Xeon).", "HSE06 single point, 4 runs (166 atoms): 391 to 830 s each on 16 vCPUs (AMD EPYC)."]}